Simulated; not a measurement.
{"formula": "Li3TaO4", "space_group": "C2/c", "property": "lattice thermal conductivity", "of": {"temperature_K": 300}, "method": {"name": "the phonons' Boltzmann equation with three-phonon, four-phonon and isotope scattering, and wave-like tunnelling between branches, on forces from r²SCAN", "program": "The DFT code, phono3py 4.13 and FourPhonon 1.3, with our own scripts for the force constants", "known_error": "In our test of r²SCAN near 300 K on 7 crystals with such strongly damped phonons, it was typically a factor of 1.4 from the measured value, and mostly too low."}, "notes": ["The conductivity is a mean over directions, for the perfect lattice as it is at 0 K, whether or not that survives to this temperature.", "The force constants were fitted to the forces in 70 randomly displaced supercells, with Born charges found by perturbation theory with r²SCAN.", "The strongest bonds set the cubic forces' share, which says little of a loosely held atom.", "The carriers' medians are weighted by the heat that each mode carries, and that of the free path needn't be the product of the other two. These medians follow whichever modes still carry the heat, so more scattering can raise them.", "Branches are counted from the lowest at each wavevector.", "The phonons' mesh has 150 wavevectors, and a listed mode's share of the heat is that of all its equivalent wavevectors together. The modes nearest Γ also stand for the longer waves that the mesh misses, so their shares, and those of the lowest frequencies, depend on the mesh.", "Tunnelling between branches is in the conductivity, and is left out of the shares of the heat and of the medians. Tunnelling isn't calculated again for any figure in grains, with one isotope or without four-phonon scattering.", "The grains' walls are taken to scatter every phonon.", "Wavevectors q are in the reciprocal axes of the conventional cell.", "The values leave out spin–orbit coupling.", "The remaining notes are on the crystal's structure and ground state.", "In a wide-gap oxide of Ti, V, Nb, Ta, Mo or W, the gap in r²SCAN is typically 0 to 15% below the measured edge of absorption, by our tests."], "caution": "Some of these results are doubtful; see the notes after them.", "structure": {"cell": {"a": 8.478, "b": 8.494, "c": 9.28, "beta": 117.06}, "sites": [["Li", "8f", 0.0413, 0.1023, 0.1251], ["Li", "8f", 0.1809, 0.3767, 0.3637], ["Li", "8f", 0.1869, 0.1186, 0.8862], ["Ta", "8f", 0.0796, 0.3583, 0.6248], ["O", "8f", 0.0578, 0.3904, 0.1126], ["O", "8f", 0.0606, 0.1372, 0.6179], ["O", "8f", 0.1657, 0.3762, 0.8625], ["O", "8f", 0.1956, 0.1249, 0.3678]], "relaxed_in": "r²SCAN", "starting_structure": "a measured one from the Crystallography Open Database"}, "values": {"conductivity_W_per_m_K": 3.0, "conductivity_by_axis_W_per_m_K": {"a": 2.9, "b": 2.9, "c": 3.1}, "isotopically_pure_conductivity_W_per_m_K": 3.0, "conductivity_in_100_nm_grains_W_per_m_K": 2.3, "lattice_thermal_diffusivity_mm2_per_s": 0.88, "isochoric_heat_capacity_MJ_per_m3_K": 3.35, "heat_carriers": {"median_free_path_nm": 28, "median_speed_km_per_s": 3.3, "median_lifetime_ps": 8.0, "percent_of_heat_capacity_that_carries_half_the_heat": 0.31}, "frequency_below_which_heat_is_carried_cm-1": {"50%": 53, "90%": 152}, "percent_of_heat_by_frequency_cm-1": {"0 to 50": 41, "50 to 100": 46, "100 to 150": 3, "150 to 200": 2, "200 to 250": 1, "250 to 300": 1, "300 to 350": 1, "over 350": 5}, "percent_of_heat_by_branch": {"1": 23, "2": 40, "3": 18, "4": 3, "5": 2, "6": 1, "7 to 96": 12}, "modes_that_carry_the_most_heat": [{"branch": 2, "at": "q = (0, 1/5, 0)", "equivalent_wavevectors": 2, "frequency_cm-1": 30, "speed_km_per_s": 3.6, "lifetime_ps": 47, "percent_of_heat": 6.9}, {"branch": 2, "at": "q = (1/5, 0, 0)", "equivalent_wavevectors": 2, "frequency_cm-1": 33, "speed_km_per_s": 3.6, "lifetime_ps": 28, "percent_of_heat": 4.9}, {"branch": 2, "at": "q = (1/5, 0, −1/3)", "equivalent_wavevectors": 2, "frequency_cm-1": 47, "speed_km_per_s": 3.7, "lifetime_ps": 18, "percent_of_heat": 4.5}, {"branch": 1, "at": "q = (0, 1/5, 0)", "equivalent_wavevectors": 2, "frequency_cm-1": 29, "speed_km_per_s": 3.6, "lifetime_ps": 30, "percent_of_heat": 4.4}, {"branch": 3, "at": "q = (1/5, 1/5, 0)", "equivalent_wavevectors": 4, "frequency_cm-1": 66, "speed_km_per_s": 4.9, "lifetime_ps": 8.0, "percent_of_heat": 4.4}, {"branch": 3, "at": "q = (1/5, 0, 0)", "equivalent_wavevectors": 2, "frequency_cm-1": 47, "speed_km_per_s": 5.1, "lifetime_ps": 12, "percent_of_heat": 4.2}, {"branch": 2, "at": "q = (0, 0, 1/3)", "equivalent_wavevectors": 2, "frequency_cm-1": 51, "speed_km_per_s": 3.6, "lifetime_ps": 18, "percent_of_heat": 4.0}, {"branch": 2, "at": "q = (1/5, 1/5, 0)", "equivalent_wavevectors": 4, "frequency_cm-1": 40, "speed_km_per_s": 3.6, "lifetime_ps": 12, "percent_of_heat": 3.7}], "heat_capacity_weighted_anharmonic_linewidth_percent_of_frequency": 4.3, "cubic_forces_at_classical_thermal_displacements_percent_of_harmonic": 16, "four_phonon_percent_of_heat_carrying_phonons_scattering": 7, "tunnelling_percent_of_conductivity": 23}, "ground_state": {"method": "r²SCAN", "program": "dft", "energy_above_hull_meV_per_atom": 0, "magnetic_order": "none"}, "notes_on_the_results": {"notes": ["The conductivity would be 6% higher without four-phonon scattering, and unchanged in the relaxation-time approximation.", "Our own correction for the longest sound waves, which phono3py's mesh samples poorly, gives 17% of the conductivity.", "At 300 K its phonons are strongly damped. Heat then also shifts their frequencies, which is left out, and can change the value by a third or more.", "A separate calculation of its harmonic spectrum, by frozen waves, found no imaginary mode at its own wavevectors."]}, "run_times": {"this_property": ["Drawing of randomly displaced supercells: 4 s on 4 vCPUs (AMD EPYC).", "r²SCAN single point, 74 runs: from 7 s (128 atoms, 2 k-points) to 31 s (160 atoms, 4 k-points) on 16 vCPUs, summing to 16 min.", "r²SCAN DFPT permittivity and Born charges with their ground state (32 atoms, 32 k-points, further k-points of its own for the field's response): 11 s on 16 vCPUs (AMD EPYC).", "phono3py and FourPhonon, phonon Boltzmann transport with three-phonon scattering and randomly sampled four-phonon processes, after a fit of force constants to given forces (32 atoms, 150 three-phonon q-points): 11 min on 16 vCPUs (AMD EPYC).", "Together these used 7.0 vCPU-hours."]}}